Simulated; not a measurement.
{"formula": "Ca2Ni5Si4", "space_group": "Fmmm", "property": "plasma frequency and Fermi velocity", "method": {"name": "r²SCAN", "program": "The DFT code and BoltzTraP2 26.3.1", "known_error": "In our tests on 28 metals, its plasma frequencies missed the measured ones by 13% in the median and were mostly too high, most of all in the magnets Fe and FeSn, at 1.7 and 2.6 times the measured."}, "notes": ["BoltzTraP2 interpolated the bands from 561 irreducible k-points. The sums over the Fermi surface are at 300 K, without spin–orbit coupling. The plasma frequency is Drude's, unscreened. All electrons are taken to have one mean free path λ, which isn't calculated. Correlations that make electrons heavier are left out."], "structure": {"cell": {"a": 5.244, "b": 9.316, "c": 13.444}, "sites": [["Ca", "8i", 0, 0, 0.3638], ["Ni", "4a", 0, 0, 0], ["Ni", "8e", 0.25, 0.25, 0], ["Ni", "8f", 0.25, 0.25, 0.25], ["Si", "16m", 0, 0.1591, 0.1277]], "relaxed_in": "r²SCAN", "starting_structure": "a calculated one from the Alexandria database"}, "values": {"plasma_frequency_eV": 3.5, "rms_fermi_velocity_1e5_m_per_s": 3.4, "resistivity_times_mean_free_path_1e-16_ohm_m2": 14.7, "lowest_plasma_frequency_eV": 3.09, "highest_plasma_frequency_eV": 3.97, "resistivity_times_mean_free_path_along_best_axis_1e-16_ohm_m2": 12.5, "resistivity_times_mean_free_path_along_worst_axis_1e-16_ohm_m2": 18.0}, "ground_state": {"method": "r²SCAN", "program": "dft", "energy_above_hull_meV_per_atom": 63, "magnetic_order": "none"}, "notes_on_the_results": {"notes": ["The plasma frequency is 3.97 eV along c, 3.37 along a and 3.09 along b, with a root mean square of 3.50. On their own k-mesh, these sums have 0.61 states per eV and atom at the Fermi level.", "The resistivity times λ is 12.5 × 10⁻¹⁶ Ω m² along c, 14.5 along a and 18.0 along b, with a harmonic mean of 14.7."]}, "run_times": {"this_property": ["r²SCAN single point with band energies, 5 runs (11 atoms, 324 k-points): from 10 s to 34 s (both of those: bands at 320 k-points) on 16 vCPUs, summing to 91 s.", "BoltzTraP2, band interpolation and Boltzmann transport, 3 runs (11 atoms, 7 bands): from 4 s (90 irreducible k-points) to 6 s (561 irreducible k-points) on 4 vCPUs (AMD EPYC), summing to 15 s.", "Together these used 25 vCPU-minutes."]}}